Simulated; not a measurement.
{"formula": "La12Ag5In", "space_group": "Immm", "property": "electric field gradients and quadrupole couplings", "method": {"name": "r²SCAN", "program": "dft", "known_error": "In our tests on 74 crystals, none a known magnet or with a U, 83 quadrupole couplings lay typically 10% from the measured ones, but small ones can be far off, and in four salts with nearly degenerate d orbitals Fe's Mössbauer splittings were mostly 1.6 to 3 times too large."}, "notes": ["The gradients are for atoms at rest. Vzz is the tensor's principal value of largest size. A coupling is the size of eQVzz/h, for the isotope's tabulated quadrupole moment Q (Stone, IAEA, INDC(NDS)-0833, 2021). A site's number counts its element's sites in the structure's order.", "Spin–orbit coupling is left out, which can move the gradients at and beside In. In our tests it moved some heavy elements' by next to nothing, and Bi's in Bi₂Se₃ by over half.", "The gradients are those of the magnetic state, whose order, uneven filling of the orbitals or slight distortion can give a site a gradient or an asymmetry that the structure's symmetry forbids. Where it makes a site's atoms differ, the largest is given. An NQR line leaves out the hyperfine field of that order, which would split it."], "caution": "Some of these results are doubtful; see the notes after them.", "values": {"sites": {"La1": {"Vzz_1e21_V_per_m2": -6.82, "asymmetry": 0.22, "isotope": "139La", "quadrupole_coupling_size_MHz": 34.0, "highest_NQR_line_MHz": 7.24}, "La2": {"Vzz_1e21_V_per_m2": 11.5, "asymmetry": 0.3, "isotope": "139La", "quadrupole_coupling_size_MHz": 57.5, "highest_NQR_line_MHz": 12.2}, "La3": {"Vzz_1e21_V_per_m2": -10.0, "asymmetry": 0.06, "isotope": "139La", "quadrupole_coupling_size_MHz": 50.0, "highest_NQR_line_MHz": 10.7}, "Ag1": {"Vzz_1e21_V_per_m2": 5.53, "asymmetry": 0.2}, "Ag2": {"Vzz_1e21_V_per_m2": 8.99, "asymmetry": 0.96}, "Ag3": {"Vzz_1e21_V_per_m2": -5.44, "asymmetry": 0.52}, "In": {"Vzz_1e21_V_per_m2": 6.59, "asymmetry": 0.91, "Vzz_axis": "along a", "isotope": "115In", "quadrupole_coupling_size_MHz": 123, "highest_NQR_line_MHz": 19.1}}}, "structure": {"cell": {"a": 10.288, "b": 10.424, "c": 10.767}, "sites": [["La", "8l", 0, 0.282, 0.3265], ["La", "8m", 0.1933, 0, 0.2453], ["La", "8n", 0.1747, 0.2713, 0], ["Ag", "2a", 0, 0, 0], ["Ag", "4e", 0.3586, 0, 0], ["Ag", "4j", 0.5, 0, 0.3697], ["In", "2c", 0.5, 0.5, 0]], "relaxed_in": "r²SCAN", "starting_structure": "a calculated one from the Alexandria database"}, "ground_state": {"method": "r²SCAN", "program": "dft", "energy_above_hull_meV_per_atom": 38, "magnetic_order": "ferromagnetic", "kind_of_order_is_decided_in_this_method": false}, "notes_on_the_results": {"notes": ["By Löwdin's projections, In's p orbital along the axis of Vzz holds 0.82 electrons, and the two across it 0.81 each on average. These counts move charge from anions to cations, so they compare only between sites with like neighbours, and to about 0.03 electron. In our tests an imbalance of under 0.2 electron followed the gradient poorly.", "At La1, La2, La3, Ag1, Ag2 and Ag3, a coarser mesh of k-points may change the gradient by up to a quarter, or by 0.04 × 10²¹ V/m² where it is small.", "Where the asymmetry is near 1, Vzz's sign and axis say little.", "The remaining notes are on the crystal's structure and ground state.", "The magnetic order is undecided, since the lowest states are too close to rank with confidence. DFT often gives a metal weak moments that the real one lacks, so this one's may not be real."]}, "run_times": {"this_property": ["r²SCAN single point with electric field gradients, 2 runs (18 atoms, spin-polarised): 2.1 min (192 k-points) and 4.7 min (7×7×7 k-mesh) on 16 vCPUs (Intel Xeon).", "r²SCAN single point (18 atoms, 192 k-points, spin-polarised): 2.4 min on 16 vCPUs (Intel Xeon).", "Together these used 2.5 vCPU-hours."]}}